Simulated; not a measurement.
{"formula": "Y2CSe", "space_group": "P6_3/mmc", "property": "electric field gradients and quadrupole couplings", "method": {"name": "r²SCAN", "program": "dft", "known_error": "In our tests on 74 crystals, 83 quadrupole couplings of various elements lay typically 10% from the measured ones, and within 25% four times in five, though small ones can be far off."}, "notes": ["The gradients are for atoms at rest. Vzz is the tensor's principal value of largest size."], "caution": "The crystal's structure or ground state is in some doubt; see the notes after the results.", "values": {"sites": {"Y": {"Vzz_1e21_V_per_m2": 0.61, "asymmetry": 0.0}, "C": {"Vzz_1e21_V_per_m2": 0.35, "asymmetry": 0.0, "Vzz_axis": "along c"}, "Se": {"Vzz_1e21_V_per_m2": 5.11, "asymmetry": 0.0}}}, "structure": {"cell": {"a": 3.766, "c": 13.25}, "sites": [["Y", "4f", "1/3", "2/3", 0.6003], ["C", "2a", 0, 0, 0], ["Se", "2c", "1/3", "2/3", 0.25]], "relaxed_in": "r²SCAN", "starting_structure": "a calculated one from the Open Quantum Materials Database"}, "ground_state": {"method": "r²SCAN", "program": "dft", "energy_above_hull_meV_per_atom": 12, "magnetic_order": "none"}, "notes_on_the_results": {"notes": ["By Löwdin's projections, C's p orbital along the axis of Vzz holds 1.18 electrons, and the two across it 1.19 each on average. These counts move charge from anions to cations, so they compare only between sites with like neighbours, and to about 0.03 electron. In our tests an imbalance of under 0.2 electron followed the gradient poorly.", "The remaining notes are on the crystal's structure and ground state.", "The crystal lies 12 meV per atom above another structure of this formula, one from Alexandria in space group R-3m.", "In r²SCAN, a gap as narrow as this crystal's is often half the real one, or less."]}, "run_times": {"this_property": ["r²SCAN single point with electric field gradients (8 atoms, 300 k-points): 6 s on 4 vCPUs (AMD EPYC).", "r²SCAN single point (8 atoms, 300 k-points): 7 s on 4 vCPUs (AMD EPYC).", "Together these used 52 vCPU-seconds."]}}